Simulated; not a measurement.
{"formula": "NiF2", "space_group": "P4_2/mnm", "property": "the elastic constants, and the bulk, shear and Young's moduli, in a hybrid", "method": {"name": "small strains in a hybrid, starting from the crystal as relaxed in r²SCAN0", "program": "dft", "run_in": "r²SCAN0", "as_run": ["The DFT code strained the relaxed crystal in r²SCAN0. Its stresses aren't corrected for its coarse k-mesh, since r²SCAN may not hold this insulator's state."], "in_general": "The crystal is strained slightly along each independent direction, in the hybrid that relaxed it and its own magnetic order. Each cell's atoms are relaxed on a coarse k-mesh, and r²SCAN's change of stress on a fine one corrects for that, except in a magnetic or correlated insulator, or where a strain nearly closes r²SCAN's gap. The moduli are Hill's means at 0 K. The DFT code relaxes the crystal and each strained cell's atoms, and gives the stresses. Our own scripts combine them and fit the constants."}, "caution": "Some of these results are doubtful; see the notes after them.", "structure": {"cell": {"a": 4.633, "c": 3.058}, "sites": [["Ni", "2a", 0, 0, 0], ["F", "4f", 0.3032, 0.3032, 0]], "relaxed_in": "r²SCAN0", "starting_structure": "a measured one from the Crystallography Open Database"}, "values": {"bulk_modulus_in_GPa": 131, "shear_modulus_in_GPa": 48, "Young's_modulus_in_GPa": 128}, "notes_on_the_results": {"notes": ["The DFT code strained the relaxed crystal in r²SCAN0. Its stresses aren't corrected for its coarse k-mesh, since r²SCAN may not hold this insulator's state.", "Elastic constants in GPa (atoms relaxed under strains of about 1%, x along a and y in the plane of a and b): C₁₁ = 156, C₁₂ = 122, C₁₃ = 99.4, C₃₃ = 235, C₄₄ = 48.4, C₆₆ = 109.", "A polycrystal, by Hill's mean: bulk modulus 131 GPa, shear modulus 47.7 GPa, Young's modulus 128 GPa, Poisson's ratio 0.34. The crystal is so anisotropic that the mean is only a rough guide, since Reuss's and Voigt's bounds put the shear modulus between 39.2 and 56.2 GPa."]}, "run_times": {"this_calculation": ["r²SCAN0 relaxation in a fixed cell for the elastic constants, 5 runs (6 atoms, 54 k-points, spin-polarised): from 31 s (1 step) to 3.4 min (6 steps) on 16 vCPUs, summing to 8.2 min."]}}